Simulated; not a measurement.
{"formula": "GeVSe4", "space_group": "P2/m", "property": "magnetic moments under pressure", "method": {"name": "r²SCAN+rVV10, from cells of slightly less and more volume with the shape and atoms relaxed, at 0 K", "program": "dft", "known_error": "In our tests of r²SCAN on three strongly magnetic metals, the net moment's fall with pressure was within 12% of the measured one in two of them, but three times too small in YFe₂, and in 29 crystals whose d ln m/d ln V was 1 or more, another meta-GGA found no magnetic order in half, and typically differed by a factor of two in the rest."}, "notes": ["Its molecules, chains or layers are only weakly bound to one another, so the modulus, and any slope per GPa, is rough.", "The remaining notes are on the crystal's structure and ground state.", "Without a U, r²SCAN+rVV10 can turn an insulating sulfide or selenide with moments into a metal, as r²SCAN did GaV₄S₈ in our tests, though most such metals had no gap in HSE06 either.", "r²SCAN+rVV10 can give a metal moments that are too large, or that the real one lacks, and can choose the wrong order."], "caution": "Some of these results are doubtful; see the notes after them.", "values": {"log_moment_slope_with_log_volume": null, "hydrostatic_bulk_modulus_GPa": 24.3}, "structure": {"cell": {"a": 6.382, "b": 3.404, "c": 6.493, "beta": 109.28}, "sites": [["Ge", "1a", 0, 0, 0], ["V", "1e", 0.5, 0.5, 0], ["Se", "2m", 0.2511, 0, 0.7576], ["Se", "2n", 0.2631, 0.5, 0.2434]], "relaxed_in": "r²SCAN+rVV10", "starting_structure": "a calculated one from the Alexandria database"}, "ground_state": {"method": "r²SCAN+rVV10", "program": "dft", "energy_above_hull_meV_per_atom": 96, "magnetic_order": "antiferromagnetic"}, "notes_on_the_results": {"notes": ["With 2% less and more volume (steps of 0.02 in ln V), and the shape and atoms relaxed, in the same magnetic order, the pressure changes by +0.58 and −0.40 GPa, which is a bulk modulus of 24.3 GPa. Each 1% of volume changes a by 0.02%, b by 0.06% and c by 0.87%, and the angles too.", "The integral of the spin density's size, which is 0.35 μB per atom, changes by +0.80% when squeezed and by −2.60% when stretched. Those make no single slope, as where the spin state changes. The squeezed side alone gives a d ln m/d ln V of −0.40 and the stretched side −1.30, and neither counts as a result."]}, "run_times": {"this_property": ["r²SCAN+rVV10 relaxation in a fixed cell, 9 runs (12 atoms, 336 k-points, spin-polarised): from 31 s (2 steps) to 95 s (4 steps) on 16 vCPUs, summing to 8.4 min."]}}